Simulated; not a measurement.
{"formula": "LaGaBi2", "space_group": "P4/mmm", "property": "electric field gradients and quadrupole couplings", "method": {"name": "r²SCAN+rVV10", "program": "dft", "known_error": "In our tests on 74 crystals, 83 quadrupole couplings of various elements lay typically 10% from the measured ones, and within 25% four times in five, though small ones can be far off."}, "notes": ["The gradients are for atoms at rest. Vzz is the tensor's principal value of largest size. A coupling is the size of eQVzz/h, for the isotope's tabulated quadrupole moment Q (Stone, IAEA, INDC(NDS)-0833, 2021, and for Bi arXiv:2503.19488). The gradients are calculated with harder PAW data than usual, which can change the gradients at elements other than Bi by about a tenth.", "Spin–orbit coupling is left out, which can move the gradients at and beside Bi. In our tests it moved some heavy elements' by next to nothing, and Bi's in Bi₂Se₃ by over half."], "caution": "Some of these results are doubtful; see the notes after them.", "structure": {"cell": {"a": 4.854, "c": 4.767}, "sites": [["La", "1a", 0, 0, 0], ["Ga", "1c", 0.5, 0.5, 0], ["Bi", "2e", 0, 0.5, 0.5]], "relaxed_in": "r²SCAN+rVV10", "starting_structure": "a calculated one from the Alexandria database"}, "values": {"sites": {"La": {"Vzz_1e21_V_per_m2": -2.25, "asymmetry": 0.0, "isotope": "139La", "quadrupole_coupling_size_MHz": 11.2, "highest_NQR_line_MHz": 2.4}, "Ga": {"Vzz_1e21_V_per_m2": 5.6, "asymmetry": 0.0, "isotope": "69Ga", "quadrupole_coupling_size_MHz": 23.2, "highest_NQR_line_MHz": 11.6}, "Bi": {"Vzz_1e21_V_per_m2": 61.5, "asymmetry": 0.38, "Vzz_axis": "at right angles to c", "isotope": "209Bi", "quadrupole_coupling_size_MHz": 627, "highest_NQR_line_MHz": 103}}}, "ground_state": {"method": "r²SCAN+rVV10", "program": "dft", "energy_above_hull_meV_per_atom": 125, "magnetic_order": "none"}, "notes_on_the_results": {"notes": ["By Löwdin's projections, Bi's p orbital along the axis of Vzz holds 0.93 electrons, and the two across it 1.13 each on average. These counts move charge from anions to cations, so they compare only between sites with like neighbours, and to about 0.03 electron. In our tests such counts followed large changes of a gradient, but not always those of about 10%.", "At La and Ga, a coarser mesh of k-points may change the gradient by up to a quarter, or by 0.04 × 10²¹ V/m² where it is small.", "The remaining notes are on the crystal's structure and ground state.", "The crystal lies 125 meV per atom above another structure of this formula, a measured one (COD 4313218) in space group P6/mmm."]}, "run_times": {"this_property": ["r²SCAN+rVV10 single point with electric field gradients, 2 runs (4 atoms, 800 eV cutoff): 22 s (3,528 k-points) and 43 s (9,248 k-points) on 16 vCPUs (AMD EPYC).", "r²SCAN+rVV10 single point (4 atoms, 1,936 k-points): 21 s on 4 vCPUs (AMD EPYC).", "Together these used 19 vCPU-minutes."]}}